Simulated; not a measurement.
{"formula": "Ti2RhPd", "space_group": "I4/mmm", "property": "relaxed structure and formation energy", "method": {"name": "r²SCAN", "program": "dft", "known_error": "On alloys and other crystals with few anions or none in our tests, it missed measured formation enthalpies by 0.05 eV per atom and volumes by 1.5% on average. Its competing phases and elements may have used any of our builds. Put on one zero, their energies agreed within 0.13 meV per atom in nine of ten, but about one magnetic run in fifty ended in another state."}, "notes": ["A learned potential took the relaxation's first steps, and DFT finished it. No distortion of lower symmetry was looked for, except any that an order of spins or orbitals brings, so the crystal may be unstable against one.", "The hull is built from a list of measured and predicted phases of these elements, in the same method. Most of those were relaxed by a learned potential and then loosely by DFT, which in a few left the potential's cell as it was.", "In our tests the cohesive energies of 22 transition metals missed by 0.4 eV per atom on average, and a compound carries its elements' errors in proportion.", "The states at the Fermi level are averaged over about 0.1 eV.", "The formation energy is relative to ω-Ti (lower in r²SCAN than its usual form), fcc Rh and fcc Pd (ferromagnetic in r²SCAN, unlike the real metal; the moments lower that metal by about 10 meV per Pd atom).", "Our list of phases has no other structure of this formula, so none was compared."], "caution": "Some of these results are doubtful; see the notes after them.", "values": {"formation_energy_eV_per_atom": -0.654, "energy_above_hull_meV_per_atom": 43, "cohesive_energy_eV_per_atom": 5.38, "band_gap_eV": 0.0, "states_at_fermi_level_per_eV_per_atom": 0.87, "unenhanced_sommerfeld_coefficient_mJ_per_K2_per_mol_of_atoms": 2.06, "density_g_per_cm3": 8.4, "volume_Å3_per_atom": 15.07, "magnetic_order": "antiferromagnetic", "kind_of_order_is_decided_in_this_method": true, "net_moment_μB_per_formula_unit": 0.0, "dimensions_of_bonding": 3, "is_polar": false, "nearest_neighbours_Å": {"Ti–Pd": 2.73, "Ti–Rh": 2.73}, "neighbours": {"Ti": "4 Rh at 2.73 Å, 4 Pd at 2.73 Å and 4 Ti at 2.88 Å [cuboctahedron]", "Rh": "8 Ti at 2.73 Å and 4 Pd at 2.88 Å [cuboctahedron]", "Pd": "8 Ti at 2.73 Å and 4 Rh at 2.88 Å [cuboctahedron]"}, "lowest_mixture_of_other_formulas": [{"formula": "Ti3Pd5", "space_group": "P4/mmm", "share_of_atoms": 0.4, "formation_energy_eV_per_atom": -0.63, "structure_is_from": "the Materials Project"}, {"formula": "Ti2Rh", "space_group": "I4/mmm", "share_of_atoms": 0.3, "formation_energy_eV_per_atom": -0.667, "structure_is_from": "the Materials Project"}, {"formula": "TiRh", "space_group": "Cmcm", "share_of_atoms": 0.3, "formation_energy_eV_per_atom": -0.814, "structure_is_by_analogy": true}], "energy_above_that_mixture_meV_per_atom": 43}, "structure": {"cell": {"a": 4.077, "c": 7.257}, "sites": [["Ti", "4d", 0, 0.5, 0.25], ["Rh", "2a", 0, 0, 0], ["Pd", "2b", 0, 0, 0.5]], "relaxed_in": "r²SCAN", "before_relaxation": {"source": "a calculated one from the Alexandria database", "space_group": "I4/mmm", "cell": {"a": 4.616, "c": 5.8}, "sites": [["Ti", "4d", 0, 0.5, 0.25], ["Rh", "2a", 0, 0, 0], ["Pd", "2b", 0, 0, 0.5]]}}, "notes_on_the_results": {"notes": ["The crystal's relaxation moved far from the starting structure.", "Only some starts reach its moments, and DFT often gives such a metal moments that the real one lacks, so this one's may not be real.", "Against the structure on which the magnetic orders were first compared, the lowest one's relaxation strains the crystal by up to 12.1%."]}, "run_times": {"relaxation_and_ground_state": ["The learned potential PET-MAD, first guess at the structure, which DFT may not use (4 atoms): 15 s on 4 vCPUs (AMD EPYC).", "r²SCAN single point, 22 runs: from 5 s (4 atoms, 8×8×8 k-mesh, light settings) to 49 s (8 atoms, 256 k-points, spin-polarised, light settings) on 4 vCPUs (Intel Xeon), summing to 6.8 min.", "r²SCAN single point (8 atoms, 1,728 k-points, spin-polarised): 26 s on 16 vCPUs (Intel Xeon).", "r²SCAN relaxation, 4 runs (4 atoms, spin-polarised): from 18 s (9×9×9 k-mesh, 4 steps) to 52 s (576 k-points, 6 steps) on 4 vCPUs (Intel Xeon), summing to 2.0 min.", "r²SCAN relaxation, 8 runs (spin-polarised): from 19 s (8 atoms, 300 k-points, 4 steps) to 2.5 min (8 atoms, 1,728 k-points, 11 steps) on 16 vCPUs (Intel Xeon), summing to 5.3 min.", "r²SCAN single point with band energies (8 atoms, 1,728 k-points, bands at 186 k-points, spin-polarised): 43 s on 16 vCPUs (Intel Xeon).", "Together these used 2.3 vCPU-hours."]}}